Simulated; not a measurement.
{"property": "binding energies and charge levels of a defect pair", "host": "silicon", "formula": "Si", "space_group": "Fd-3m", "defect": "Al on a site of Si next to an interstitial Li", "symbol": "Al_Si–Li_i", "method": "The defects' values and the gaps are calculated by DFT, and not measured. The main ones are the hybrid HSE06's, with r²SCAN's beside them where those were obtained. The program is the DFT code, a plane-wave PAW code, at 420 eV, with one mean-value k-point in each supercell. In every functional the cell is held at r²SCAN's lattice, and the host's sites and the distances between them are r²SCAN's. At each charge r²SCAN relaxed many starts in the small cell (sites, bonds made or broken, spins and random moves), and the best of those in the main cell. HSE06 then relaxed the best few at the charges that might be stable, with further starts where a carrier might settle on one atom. In the main cell the lowest states' energies add r²SCAN's change from that k-point to a 2×2×2 mesh. Charged cells have Kumagai and Oba's correction (Phys. Rev. B 89, 195205), by our own code, with the static permittivity. Band edges are the perfect crystal's in the same functional, a hybrid's from a coarse mesh plus r²SCAN's change to a fine one, and they aren't shifted to the measured gap. As a check of the size, r²SCAN's lowest structures were relaxed again in the large cell. There is no spin–orbit coupling, dispersion term or vibrational energy. Each run's spin is collinear and fixed. Open shells with no net spin were tried only on dangling bonds in a covalent crystal, or where some moments had turned over by themselves. Holes on separate anions were mostly tried only with parallel spins, so their net spin is undecided.", "known_error": "Against 60 measured levels of pairs, most of them in Si and none a deep one in an oxide, this method's HSE06 missed by 0.09 eV on average and by at most 0.42, so close levels or spins may be in the wrong order, and 14 of the 60 came out metastable or at or beyond a band's edge. Against 18 measured binding energies HSE06 missed by 0.21 eV on average and by at most 0.74, nearly always binding too strongly. Other functionals' values weren't checked against measurements. Levels in wide-gap oxides and nitrides are probably less sure, since they move with the share of exact exchange. The large cell moved about 95% of r²SCAN's levels and bindings by 0.09 eV or less, though it tends to move a layered host's further. Searching 61 defects again, with three times the random moves, found a lower state in HSE06 for 5 of them, by 0.2 to 0.5 eV, and at 7 of 183 stable charges.", "definitions": "The two parts are nearest neighbours of their kinds of site, and an interstitial lies beside its partner or on an atom beside it. A binding energy is the separate parts' energy less the pair's, so it's positive where they attract. At a fixed charge the parts share it in the cheapest way that their counted states allow, which may leave a hole (h⁺) or an electron (e⁻) to the crystal. At a given Fermi level each has its own stable charge, and electrons come and go at that level. A neutral defect is the lowest of its neutral state and its charged ones with their carriers given to the crystal, at the band's edge or self-trapped. Each charge has the lowest sites, shape and spin that were found for it, so a level may join states on unlike sites. Levels are thermodynamic. Stable charges, structures and unlabelled values are HSE06's. A level at or just beyond an edge is of a localised state, and may lie inside the real gap, above all where HSE06's is too narrow. Another functional's values are for the same charges, from its own valence band, and may lie outside its own gap. They're left out where no such state was obtained in it, or its lowest isn't counted. A state isn't counted if a carrier has over 30% of its weight spread on the far half of the atoms, so shallow, hydrogen-like levels are missing, and such a donor or acceptor shows as charged across the gap. Nor is one in which the host breaks down at an extreme charge, by joining its anions with more holes than the parts bring or by further atoms leaving their sites, though most that have a milder charge's shape do count, as do most pairs with v_O at +2. Such states weren't searched in full. A state's energy is its cell's less the perfect cell's, with its electrons exchanged at the valence band's top and no reservoir for its atoms. Its nearest atoms are in Å from its middle. An atom's moment is the spin in its share of the cell, which can be a neighbour's dangling bond's. A small v is a vacancy.", "notes_with_values_in_HSE06_unless_they_name_another_method": [], "band_gap_eV": {"HSE06": 1.14, "r2SCAN": 0.77}, "binding_energies": {"at_fixed_charge": [{"reaction": "Al_Si(-1) + Li_i(+1) → Al_Si–Li_i(0)", "binding_eV": {"HSE06": 0.55, "r2SCAN": 0.53, "r2SCAN_in_the_large_cell": 0.53}}], "by_fermi_level_in_HSE06": [{"fermi_level": "the valence band's top", "reaction": "Al_Si(-1) + Li_i(+1) → Al_Si–Li_i(0)", "binding_eV": {"HSE06": 0.55}}, {"fermi_level": "mid-gap", "reaction": "Al_Si(-1) + Li_i(+1) → Al_Si–Li_i(0)", "binding_eV": {"HSE06": 0.55}}, {"fermi_level": "the conduction band's bottom", "reaction": "Al_Si(-1) + Li_i(+1) → Al_Si–Li_i(0)", "binding_eV": {"HSE06": 0.55}}], "between_neutral_defects_in_HSE06": {"binding_eV": {"HSE06": 1.69}, "with_their_carriers_in_the_crystal": ["Al_Si(-1)", "Li_i(+1)"]}}, "stable_charges_in_HSE06": [0], "charge_transition_levels": [], "parts_alone": {"Al_Si": {"stable_charges_in_HSE06": [-1], "charge_transition_levels": []}, "Li_i": {"stable_charges_in_HSE06": [1], "charge_transition_levels": []}}, "states": [{"method": "HSE06, with r²SCAN's change to the finer mesh in its energy", "charge": 0, "stable_for_fermi_levels_eV": [0.0, 1.14], "net_spin_μB": 0, "structure": "One Al lies on a 4-fold site of Si, with 4 Si at 2.37 to 2.47 Å and 1 Li at 2.44 Å. One Li lies between the sites, with 1 Al at 2.44 Å and 9 Si at 2.48 to 2.78 Å. Those two atoms are 2.44 Å apart.", "energy_eV": {"HSE06": -106.059}, "of_which_Kumagai_Oba_correction_eV": 0, "nearest_atoms": ["Al 0.70 -0.70 -0.70", "Li -0.70 0.70 0.70", "Si 2.07 -2.08 -2.07", "Si 2.00 0.78 0.78", "Si -0.78 0.78 -2.00", "Si -0.78 -2.00 0.78", "Si -2.17 2.16 -0.67", "Si 0.67 2.16 2.17", "Si -2.17 -0.67 2.17", "Si -0.75 3.48 0.75", "Si -3.48 0.75 0.75", "Si -0.75 0.75 3.48"], "next_state_found": {"method": "HSE06, with r²SCAN's change to the finer mesh in its energy", "higher_by_eV": {"HSE06": 0.08}, "net_spin_μB": 0, "structure": "One Al lies on a 4-fold site of Si, with 4 Si at 2.41 to 2.47 Å and 1 Li at 2.71 Å. One Li lies between the sites, with 9 Si at 2.42 to 2.79 Å and 1 Al at 2.71 Å. Those two atoms are 2.71 Å apart."}}], "search": {"charges_tried": [-2, -1, 0, 1, 2], "r2SCAN_relaxations_in_the_small_cell": 236, "r2SCAN_relaxations_in_the_main_cell": 6, "HSE06_relaxations": 2}, "host_crystal": {"lattice": "relaxed in r²SCAN", "primitive_cell_Å": ["0.0000 2.7221 -2.7221", "-2.7221 -2.7221 0.0000", "0.0000 2.7221 2.7221"], "atoms_Å": ["Si -2.0415 0.6805 -2.0416", "Si -0.6805 2.0416 2.0416"], "static_permittivity_in_r2SCAN_xx_yy_zz": [11.7, 11.7, 11.7], "supercells": {"small": {"atoms": 64, "nearest_image_Å": 10.9}, "main": {"atoms": 216, "nearest_image_Å": 16.3, "matrix": [[-3, -6, -3], [-3, 0, 3], [-3, 0, -3]], "k_point": [0.23, -0.23, -0.25]}, "large": {"atoms": 512, "nearest_image_Å": 21.8}}}, "run_times": ["search of many r²SCAN relaxations, four at a time, in the small cell, 9 runs (64 to 65 atoms): 233 to 1,216 s each on 16 vCPUs (AMD EPYC, Intel Xeon).", "r²SCAN relaxation, in the main cell, 7 runs: 70 to 178 s each on 8 vCPUs (AMD EPYC).", "HSE06 band edges, in the primitive cell (2 atoms): 7 s on 32 vCPUs (AMD EPYC).", "r²SCAN band edges, in the primitive cell, 2 runs (2 atoms): 6 to 14 s each on 32 vCPUs (AMD EPYC).", "HSE06 relaxation, in the main cell, 3 runs: 7 to 9 s each on one H100.", "r²SCAN single point, in the main cell on 2×2×2 k-points, 5 runs: 87 to 126 s each on 16 vCPUs (AMD EPYC).", "r²SCAN single point, in the main cell, 2 runs: 60 to 68 s each on 8 vCPUs (AMD EPYC).", "r²SCAN relaxation, in the large cell: 113 s on 32 vCPUs (AMD EPYC).", "r²SCAN relaxation, in the large cell: 8 s on one H100."]}